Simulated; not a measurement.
{"formula": "Ca2Mg2GeSi", "space_group": "P4mm", "property": "Pockels effect", "method": {"name": "r²SCAN perturbation theory for χ⁽²⁾, the Raman tensors, the Born charges and the vibrations at Γ, in a clamped cell at 0 K and at low optical frequency", "program": "The DFT code, with our own scripts for combining those by Veithen, Gonze and Ghosez's formula", "known_error": "The error of these figures isn't known, since our tests against measurement counted no such run."}, "caution": "Some of these results are doubtful; see the notes after them.", "values": {"largest_r_pm_per_V": null, "largest_n3r_pm_per_V": null, "largest_n3r_over_the_permittivity_along_the_field_pm_per_V": null}, "structure": {"cell": {"a": 4.391, "c": 7.295}, "sites": [["Ca", "1a", 0, 0, 0], ["Ca", "1b", 0.5, 0.5, 0.3086], ["Mg", "2c", 0.5, 0, 0.6554], ["Ge", "1a", 0, 0, 0.4214], ["Si", "1b", 0.5, 0.5, 0.8853]], "relaxed_in": "r²SCAN", "starting_structure": "a calculated one from the Open Quantum Materials Database"}, "ground_state": {"method": "r²SCAN", "program": "dft", "energy_above_hull_meV_per_atom": 24, "magnetic_order": "none"}, "notes_on_the_results": {"notes": ["This run failed a check, so its figures are only in these notes, as calculated, and aren't given as values. In r²SCAN the gap is only 0.29 eV, under our limit of 0.3 eV, below which a response of third order may be far off. In r²SCAN the least direct gap is only 0.32 eV, under our limit of 0.7 eV, below which a response of third order depends strongly on the gap, and may not be converged.", "The electrons' response keeps r²SCAN's own gap, which is about 0.3 eV on its k-mesh, though a mesh can miss the band edges. The cell is clamped, as above its acoustic resonances, so the part that a piezoelectric strain adds is left out.", "r in pm/V, with its electrons' and its ions' parts in brackets, and x, y and z along a, b and c: r₅₁ = −0.77 (−0.54, −0.23), r₃₃ = −0.45 (−0.37, −0.08), r₁₃ = −0.07 (−0.43, +0.36), and symmetry gives the rest.", "The largest coefficient for any polarisation of the light and direction of the field is 0.82 pm/V, for light polarised at θ = 43° from z, at any φ, and a field at θ = 70° and at the light's φ. The clamped permittivity along that field is 29.2.", "Of that coefficient, taken as positive, the electrons give +0.64 pm/V and the ions +0.18. The ions' largest parts come from the vibrations at 125 cm⁻¹ (+2.02 pm/V, with its kinetic energy 50% on Ca and 46% on Ge), 168 cm⁻¹ (−0.92 pm/V, with 32% on Si, 29% on Ca, 25% on Mg and 14% on Ge) and 240 cm⁻¹ (−0.92 pm/V, with 57% on Mg and 39% on Si).", "The electrons' refractive index n at low frequency is 4.070 for light polarised across c and 3.648 along it. A field E changes the refractive index n by −n³rE/2.", "The product n³r reaches 46.6 pm/V, for about the same light and field as r.", "The ratio of n³r to the clamped permittivity along the field reaches 1.61 pm/V, for light polarised at θ = 47° from z, at any φ, and a field at θ = 60° and at the light's φ. There n is 3.854, the clamped permittivity is 28.3, and r is 0.79 pm/V, of which the electrons give +0.67 pm/V and the ions +0.13. The ions' largest parts come from the vibrations at 125 cm⁻¹ (+1.87 pm/V, with its kinetic energy 50% on Ca and 46% on Ge) and 168 cm⁻¹ (−0.85 pm/V, with 32% on Si, 29% on Ca, 25% on Mg and 14% on Ge).", "The remaining notes are on the crystal's structure and ground state.", "In r²SCAN, a gap as narrow as this crystal's is often half the real one, or less."]}, "run_times": {"this_property": ["r²SCAN DFPT Raman tensors and χ⁽²⁾ with their ground state (6 atoms, 144 k-points, 1,014-point k-mesh for the density and further k-points of its own for the field's response): 6.5 min on 16 vCPUs (AMD EPYC).", "r²SCAN DFPT Γ-point phonons, permittivity and Born charges with their ground state (6 atoms, 294 k-points, further k-points of its own for the field's response): 98 s on 16 vCPUs (AMD EPYC).", "Together these used 2.2 vCPU-hours."]}}